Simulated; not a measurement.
{"formula": "Mg3ZnO4", "space_group": "Cmmm", "property": "point defect", "of": {"defect": "Mg vacancy", "site": ["Mg", "2a", 0, 0, 0]}, "method": {"name": "HSE06 supercell at one k-point, with the atoms held where r²SCAN left them after a search in PBEsol, and corrected for its size", "program": "VASP 6.6.1, with our DFT code for the band gap and the permittivities, and pydefect 0.10.1 for the correction", "known_error": "This sort of defect wasn't checked systematically, but donors' levels deeper than 0.1 eV were 0.3 eV from measured ones on average, and anion vacancies' 0.5 eV; it binds localised holes less deeply than our study in r²SCAN, by up to 2 eV in the widest gaps."}, "notes": ["At a charge of 0 or above, the vacancy's holes can bond the anions around it in many ways. So further starting structures brought those anions together, or moved one towards the empty site. The most promising new structures, if any, were also relaxed in r²SCAN, and count where it finds them clearly lower. A still lower one isn't ruled out.", "Only the nearest neighbours are listed, so longer bonds may be left out.", "The remaining notes are on the crystal's structure and ground state.", "The gap in r²SCAN is typically 20 to 30% too narrow, by our tests."], "caution": "Some of these results are doubtful; see the notes after them.", "structure": {"cell": {"a": 5.965, "b": 8.44, "c": 2.987}, "sites": [["Mg", "2a", 0, 0, 0], ["Mg", "4f", 0.25, 0.25, 0.5], ["Zn", "2b", 0.5, 0, 0], ["O", "4h", 0.2452, 0, 0.5], ["O", "4i", 0, 0.2473, 0]], "relaxed_in": "r²SCAN", "starting_structure": "a calculated one from the Alexandria database"}, "values": {"host_band_gap_eV": 5.29, "stable_charges": [2, -1, -2], "transition_levels": [{"charges": "+2/-1", "above_valence_band_eV": 0.6, "below_conduction_band_eV": 4.68}, {"charges": "-1/-2", "above_valence_band_eV": 1.01, "below_conduction_band_eV": 4.28}]}, "ground_state": {"method": "r²SCAN", "program": "our DFT code", "energy_above_hull_meV_per_atom": 24, "magnetic_order": "none"}, "notes_on_the_results": {"notes": ["Charges from +2 to −2 were calculated, in a supercell of 96 atoms whose images lie 10.3 Å apart. There, at one mean-value k-point, away from Γ, VASP relaxed 29 defect structures with PBEsol, and then, with r²SCAN, the best at each charge that the defect held. A relaxation stops, often at its first step in the second functional, once it is predicted to gain under 4 meV more in the first or 8 meV in the second, and that gain is counted. One that runs out of steps may have up to 50 meV left. The size correction (after Kumagai and Oba) uses a static permittivity of 12.0 to 12.8 by axis. Of two sites it is on the one that is lowest at a charge of −2, by 0.16 eV in PBEsol. Its other charges were started only there, and on another site its levels may differ.", "VASP then ran HSE06 on four of the defect's structures and on the perfect cell, with the atoms held. Those are the states that were stable in r²SCAN or might become so, and the hybrid hasn't tested any other charge. The valence-band top is the perfect cell's highest level, moved by r²SCAN's step from its k-point to the true top, and the gap of 5.3 eV is HSE06's by our DFT code.", "As the Fermi level rises through the gap, the defect's charge goes from +2 to −1, then −2. (+2/−1) lies 0.60 eV above the valence-band top and 4.68 eV below the conduction-band bottom. It takes more than one electron at once (negative U), and there the charge +1 lies at most 1.20 eV higher (as −1 with free holes) and 0 lies 0.32 eV higher. (−1/−2) lies 1.01 eV above the valence-band top and 4.28 eV below the conduction-band bottom.", "Counting from the valence-band top, the study from r²SCAN's energies, in the same gap, has (+2/−1) unsettled at 0.38 eV; (−1/−2) at 1.69 eV. That study's energy at a charge of −1 isn't plain r²SCAN's, whose self-interaction tends to spread a carrier. The trapped hole's energy is taken from its orbital, as calculated in the same structure without that carrier. Not all of that study's levels are settled.", "At a charge of −2, its 6 nearest O (at first 2.09 Å away) move about 0.15 Å outwards. At a charge of −1, with one unpaired electron and 43% of the atoms' spin on one O, its 6 nearest O (at first 2.09 Å away) move about 0.15 Å outwards. At a charge of +2, one O atom nearby moves 1.7 Å, into the empty site, and then has 2 O at 1.50 to 1.53 Å.", "At a charge of +2, HSE06 leaves a force of 1.5 eV/Å, net of any in the perfect cell, on an atom, so that state might gain up to some tenths of an eV by relaxing. With self-interaction taken out, the study in r²SCAN traps a hole 1.69 eV from the valence-band top, at a charge of −1. Methods can differ by half an eV or more on such a carrier, even on one structure.", "HSE06 often makes so wide a gap too narrow, by a few tenths of an eV or, in the widest, by over 2 eV, so levels may lie further from one edge or both than is given, and one just inside the true gap may be missed.", "Another form of this crystal is 1 meV per atom lower, so this one may be unstable to a distortion that this supercell can't hold."]}, "run_times": {"this_property": ["Our DFT code, r²SCAN single point (8 atoms, 120 k-points): 3 s on 4 vCPUs (AMD EPYC).", "Our DFT code, HSE06 single point with band energies (8 atoms, 105 k-points, bands at 4 k-points): 17 s on 16 vCPUs (Intel Xeon).", "Our DFT code, r²SCAN single point with band energies (8 atoms, 250 k-points, bands at 4 k-points): 4 s on 4 vCPUs (AMD EPYC).", "Our DFT code, r²SCAN DFPT Γ-point phonons, permittivity and Born charges with their ground state (8 atoms, 120 k-points, further k-points of its own for the field's response): 10 s on 16 vCPUs (AMD EPYC).", "pydefect, finite-size charge corrections, 32 runs: 1 to 4 s each on 4 vCPUs (AMD EPYC), summing to 68 s.", "Its runs, timed or not, include those on the perfect crystal, and the semilocal search for the defect's structures."]}}